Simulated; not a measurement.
{"formula": "NiSnTe", "space_group": "Pmn2_1", "property": "surface energy and work function", "of": {"face": "(0 1 1)", "terminations": ["half a plane of Te, with Te at 1.09 Å and 2 Ni at 1.70 Å beneath it as cut", "half a plane of Te, with Sn at 0.65 Å beneath it as cut"]}, "method": {"name": "r²SCAN on a slab", "program": "dft", "known_error": "In our r²SCAN tests, work functions were 0.2 eV too low on average and up to 0.7 (37 faces of 16 crystals), and five elements' mean surface energies within 21% of measurement; compounds' are untested."}, "notes": ["The slab has no spin, so any moment that Ni would take up at the face is left out.", "The surface stress is rough: in our test on one face of a metal, it went from 0.8 to 1.9 N/m with the mesh and the thickness.", "The cut leaves half of one plane on each side, and a face that ends in a whole plane can have very different values.", "The cut breaks 4.7 Ni–Te (2.55 to 2.57 Å), 4.7 Sn–Te (2.93 Å) and 3.1 Ni–Sn (2.57 Å) bonds per nm², for the two new faces together.", "The slab's two sides differ, so its energy and stress are their means, and any pair of numbers is in the order of the terminations.", "The slab is bare and stoichiometric. A learned potential (PET-OMat) chose its cut and starting positions, from which r²SCAN relaxed it, with its middle held. A reconstruction may have been missed, and no other thickness was tried.", "The values leave out spin–orbit coupling."], "caution": "Some of these results are doubtful; see the notes after them.", "values": {"mean_surface_energy_J_per_m2": 0.7, "work_function_eV": [4.77, 4.39], "mean_tensile_surface_stress_averaged_over_directions_N_per_m": 1.1, "outer_atoms_move_out_from_slab_middle_A": [{"Te": -0.38}, {"Te": 0.08}]}, "structure": {"cell": {"a": 3.848, "b": 6.331, "c": 5.32}, "sites": [["Ni", "2a", 0, 0.2426, 0], ["Sn", "2a", 0, 0.6034, 0.223], ["Te", "2a", 0, 0.8836, 0.7839]], "relaxed_in": "r²SCAN", "starting_structure": "a calculated one from the Alexandria database", "slab": {"atoms": 48, "thickness_A": 16.3, "surface_cell": {"a": 7.7, "b": 8.27, "gamma": 90.0}}}, "ground_state": {"method": "r²SCAN", "program": "dft", "energy_above_hull_meV_per_atom": 19, "magnetic_order": "none"}, "notes_on_the_results": {"notes": ["Relaxing moves Te atoms by up to 1.9 Å, so the values are of a face that has rearranged, and may no longer end as it was cut.", "Another cut of this face gives 0.8 J/m², as the mean of its two sides.", "The remaining notes are on the crystal's structure and ground state.", "Another structure of this formula, one built by analogy in space group Pbca, lies 14 meV per atom below the crystal."]}, "run_times": {"this_property": ["The learned potential PET-OMat, first guess at the structure, which DFT may not use (6 atoms): 7 s on 4 vCPUs (AMD EPYC).", "The learned potential PET-OMat, screening and relaxations of candidate slabs, 3 runs (at most 112 atoms): from 35 s (1 face) to 3.4 min (14 faces) on 16 vCPUs, summing to 4.7 min.", "r²SCAN relaxation in a fixed cell, 5 runs (cell with vacuum): from 22 s (12 atoms, 70 k-points, 4 steps) to 2.9 min (48 atoms, 25 k-points, 7 steps) on 16 vCPUs (Intel Xeon), summing to 8.3 min.", "r²SCAN single point, 10 runs: from 14 s (6 atoms, 1,815 k-points) to 2.7 min (48 atoms, 56 k-points, cell with vacuum) on 16 vCPUs (Intel Xeon), summing to 10 min.", "Together these used 6.3 vCPU-hours.", "These runs were for 5 cuts of its faces together."]}}